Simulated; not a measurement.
{"formula": "Sr2PtIrO6", "space_group": "C2/m", "property": "relaxed structure and formation energy", "method": {"name": "r²SCAN", "program": "dft", "known_error": "On oxides and halides in our tests, it missed measured formation enthalpies by 0.07 eV per atom and volumes by 1% on average. Its competing phases and elements may have used one too. Put on one zero, their energies agreed within 0.13 meV per atom in nine of ten, but about one magnetic run in fifty ended in another state."}, "notes": ["A learned potential took the relaxation's first steps, and DFT finished it. No distortion of lower symmetry was looked for, except any that an order of spins or orbitals brings, so the crystal may be unstable against one.", "The values with spin–orbit coupling rest on a further run, with no atom moved and the spins started along c. All the others leave it out.", "The hull is built from a list of measured and predicted phases of these elements, in the same method. Most of those were relaxed by a learned potential and then loosely by DFT, which in a few left the potential's cell as it was.", "In our tests the cohesive energies of 22 transition metals missed by 0.4 eV per atom on average, and a compound carries its elements' errors in proportion.", "A label such as O1 counts that element's sites, in the structure's order.", "The formation energy is relative to fcc Sr (ferromagnetic in r²SCAN, unlike the real metal; the moments lower that metal by about 8 meV per Sr atom), fcc Pt, fcc Ir and O₂ molecules.", "Our list of phases has no other structure of this formula, so none was compared.", "Its gap is called direct or indirect in the zone of the magnetic cell, which is twice as large as the crystal's primitive cell and folds its bands.", "Its two gaps alone don't show whether spin–orbit coupling has inverted the bands.", "With spin–orbit coupling a gap in r²SCAN is usually too narrow, unless the bands are inverted, so it needn't be nearer the real one than the gap without.", "The magnetic orders were compared without spin–orbit coupling, which is strong on Ir, and can change which is lowest.", "r²SCAN can choose the wrong magnetic order, or give one to a crystal that really has none."], "caution": "Some of these results are doubtful; see the notes after them.", "structure": {"cell": {"a": 10.709, "b": 5.384, "c": 4.956, "beta": 108.01}, "sites": [["Sr", "4i", 0.2282, 0, 0.713], ["Pt", "2a", 0, 0, 0], ["Ir", "2d", 0, 0.5, 0.5], ["O", "4i", 0.3302, 0, 0.2305], ["O", "8j", 0.0747, 0.2473, 0.3046]], "relaxed_in": "r²SCAN", "before_relaxation": {"source": "a calculated one from the Alexandria database", "space_group": "C2/m", "cell": {"a": 10.898, "b": 5.44, "c": 5.007, "beta": 108.45}, "sites": [["Sr", "4i", 0.2296, 0, 0.7135], ["Pt", "2a", 0, 0, 0], ["Ir", "2d", 0, 0.5, 0.5], ["O", "4i", 0.3289, 0, 0.2285], ["O", "8j", 0.0749, 0.2471, 0.3041]]}}, "values": {"formation_energy_eV_per_atom": -1.767, "energy_above_hull_meV_per_atom": 35, "cohesive_energy_eV_per_atom": 5.11, "band_gap_eV": 0.31, "gap_is_direct": false, "least_direct_gap_eV": 0.33, "density_g_per_cm3": 8.05, "volume_Å3_per_atom": 13.59, "magnetic_order": "antiferromagnetic", "kind_of_order_is_decided_in_this_method": true, "net_moment_μB_per_formula_unit": 0.0, "formation_energy_with_spin_orbit_eV_per_atom": -1.777, "band_gap_with_spin_orbit_eV": 0.16, "dimensions_of_bonding": 3, "is_polar": false, "nearest_neighbours_Å": {"Ir–O": 1.89, "Pt–O": 1.99, "Sr–O": 2.46}, "neighbours": {"Sr": "8 O at 2.46 to 2.92 Å [2 more O at 3.48 Å]", "Pt": "4 O at 1.99 Å [PtO₄ square, angles 84 to 96°]", "Ir": "6 O (2 at 1.89 and 4 at 1.98 Å) [IrO₆ octahedron, angles 84 to 96°]", "O1": "1 Ir at 1.89 Å and 4 Sr (1 at 2.46, 2 at 2.80 and 1 at 2.92 Å)", "O2": "1 Ir at 1.98 Å, 1 Pt at 1.99 Å (Ir–O–Pt 135°) and 2 Sr at 2.54 and 2.55 Å"}, "shortest_distances_of_other_pairs_Å": {"Sr–Pt": 3.18, "Sr–Ir": 3.39, "Sr–Sr": 3.54, "Pt–Ir": 3.66}, "lowest_mixture_of_other_formulas": [{"formula": "SrPt2O4", "space_group": "P-1", "share_of_atoms": 0.35, "formation_energy_eV_per_atom": -1.447, "structure_is_by_analogy": true}, {"formula": "Sr2Ir2O7", "space_group": "Imma", "share_of_atoms": 0.275, "formation_energy_eV_per_atom": -1.775, "structure_is_by_analogy": true}, {"formula": "Sr5Ir3O12", "space_group": "P-62m", "share_of_atoms": 0.25, "formation_energy_eV_per_atom": -2.079, "structure_is_by_analogy": true}, {"formula": "Sr3IrO6", "space_group": "P1", "share_of_atoms": 0.125, "formation_energy_eV_per_atom": -2.306, "structure_is_by_analogy": true}], "energy_above_that_mixture_meV_per_atom": 35}, "notes_on_the_results": {"notes": ["Through its 8 O, Sr shares faces with 2 Sr and 1 Ir, edges with 2 Sr, 1 Pt and 2 Ir, and corners with 4 Sr, 2 Pt and 1 Ir. Through its 4 O, Pt shares edges with 2 Sr, and corners with 4 Sr and 4 Ir. Through its 6 O, Ir shares faces with 2 Sr, edges with 4 Sr, and corners with 2 Sr and 4 Pt.", "Without a U, the gap in r²SCAN of a compound with moments on an open d shell can be several times too narrow."]}, "run_times": {"relaxation_and_ground_state": ["The learned potential PET-MAD, first guess at the structure, which DFT may not use (10 atoms): 14 s on 4 vCPUs (AMD EPYC).", "r²SCAN single point, 6 runs (10 atoms): from 8 s (192 k-points, light settings) to 21 s (216 k-points, spin-polarised, light settings) on 4 vCPUs (AMD EPYC), summing to 93 s.", "r²SCAN single point, 11 runs (spin-polarised): from 8 s (20 atoms, 96 k-points, light settings) to 39 s (20 atoms, 320 k-points) on 16 vCPUs (AMD EPYC), summing to 3.1 min.", "r²SCAN relaxation, 2 runs (spin-polarised): 15 s (20 atoms, 72 k-points, 5 steps) and 23 s (10 atoms, 270 k-points, 7 steps) on 16 vCPUs (AMD EPYC).", "r²SCAN single point with band energies, 3 runs (20 atoms, spin-polarised): from 13 s (48 k-points, bands at 11 k-points) to 67 s (320 k-points, bands at 154 k-points) on 16 vCPUs (AMD EPYC), summing to 1.9 min.", "r²SCAN+SOC single point with band energies, 2 runs (20 atoms, 48 k-points): 95 s (bands at 11 k-points) and 9.8 min (with a search for the band edges over many further k-points) on 16 vCPUs (AMD EPYC).", "Together these used 4.6 vCPU-hours."]}}